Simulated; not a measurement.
{"formula": "Ti6AlSb", "space_group": "Amm2", "property": "altermagnetism and spin splitting", "method": {"name": "r²SCAN", "program": "dft", "known_error": "Its classing of a given order agreed with a second analysis for all 137 antiferromagnets in our tests, so it is as sure as the calculated order and structure."}, "notes": ["The values leave out spin–orbit coupling.", "The remaining notes are on the crystal's structure and ground state.", "r²SCAN can give a metal moments that are too large, or that the real one lacks, and can choose the wrong order."], "structure": {"cell": {"a": 4.663, "b": 6.086, "c": 9.743}, "sites": [["Ti", "2a", 0, 0, 0], ["Ti", "2b", 0.5, 0, 0.2835], ["Ti", "4d", 0, 0.2586, 0.2339], ["Ti", "4e", 0.5, 0.2334, 0.5468], ["Al", "2a", 0, 0, 0.4729], ["Sb", "2b", 0.5, 0, 0.808]], "relaxed_in": "r²SCAN", "starting_structure": "a calculated one from the Alexandria database"}, "values": {"is_altermagnet": false, "largest_spin_moment_within_a_sphere_μB": 0.89}, "ground_state": {"method": "r²SCAN", "program": "dft", "energy_above_hull_meV_per_atom": 15, "magnetic_order": "antiferromagnetic"}, "notes_on_the_results": {"notes": ["In the calculated order, spins are parallel out to 3.61 Å, and opposed in all of the Ti1–Ti2 pairs at 4.38 Å and in none of the Ti1–Ti1 pairs at 4.66 Å. That leaves out the Ti atoms with smaller moments. An element's sites are numbered as they come in the structure. The real crystal's pattern can be another.", "It isn't an altermagnet, since a translation takes one spin's atoms to the other's, which makes the two spins' bands the same at every k-point. None of the orders that were searched is one."]}}